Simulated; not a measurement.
{"formula": "TaVO4", "space_group": "Cmmm", "property": "Bader charges", "method": {"name": "r²SCAN+U (U = 1 eV on V), with Bader's analysis of the density", "program": "our DFT code", "known_error": "In our tests on over 100 crystals, our DFT code's and VASP's mean charges of an element differed by 0.01 e in the median, and by about 0.3 e at most, in perchlorates, where our DFT code's match a calculation with all the electrons."}, "notes": ["A Bader charge is not an oxidation state: in a salt it's usually smaller, and in an alloy it also counts how the atoms share the space.", "Our own script averages the atoms' charges, and gives any maximum of the density on a bond between two like atoms of a non-metal or metalloid to those atoms.", "The values leave out spin–orbit coupling.", "The remaining notes are on the crystal's structure and ground state.", "In our tests on oxides, the gap in r²SCAN with a U missed measured ones by 0.5 eV on average, and was about as often too wide as too narrow.", "r²SCAN+U can choose the wrong magnetic order, or give one to a crystal that really has none.", "With a U, an order of the d orbitals can distort a crystal far more than it really does."], "caution": "The crystal's structure or ground state is in some doubt; see the notes after the results.", "values": {"mean_charges_e": {"Ta": 3.04, "V": 2.02, "O": -1.26}, "mean_basin_volumes_Å3": {"Ta": 9.0, "V": 8.0, "O": 12.4}}, "structure": {"cell": {"a": 6.534, "b": 6.668, "c": 3.062}, "sites": [["Ta", "2a", 0, 0, 0], ["V", "2c", 0.5, 0, 0.5], ["O", "4g", 0.3003, 0, 0], ["O", "4j", 0, 0.193, 0.5]], "relaxed_in": "r²SCAN+U (U = 1 eV on V)", "starting_structure": "a calculated one from the Materials Project"}, "ground_state": {"method": "r²SCAN+U", "program": "our DFT code", "energy_above_hull_meV_per_atom": 39, "magnetic_order": "antiferromagnetic"}, "notes_on_the_results": {"notes": ["The remaining notes are on the crystal's structure and ground state.", "The crystal's relaxation began in space group C2/m with 24 atoms in the primitive cell, and ended within 0.03 Å of the higher symmetry of space group Cmmm.", "The crystal lies 39 meV per atom above another structure of this formula, one from the Materials Project in space group I4_1md."]}, "run_times": {"this_property": ["Our DFT code, r²SCAN+U single point with Bader charges (48 atoms, 72 k-points, spin-polarised): 2.7 min on 16 vCPUs (AMD EPYC)."]}}